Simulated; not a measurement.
{"formula": "La2RhIr", "space_group": "P2_1/m", "property": "relaxed structure and formation energy", "method": {"name": "r²SCAN", "program": "our DFT code", "known_error": "On alloys and other crystals with few anions or none in our tests, it missed measured formation enthalpies by 0.05 eV per atom and volumes by 1.5% on average. Its competing phases and elements may have used any of our builds. Put on one zero, their energies agreed within 0.13 meV per atom in nine of ten, but about one magnetic run in fifty ended in another state."}, "notes": ["A learned potential took the relaxation's first steps, and DFT finished it. No distortion of lower symmetry was looked for, except any that an order of spins or orbitals brings, so the crystal may be unstable against one.", "The values with spin–orbit coupling rest on a further run, with no atom moved. All the others leave it out. In our tests on six compounds, our DFT code and VASP differed by 0.01 eV per atom on average in the coupling's effect on the formation energy.", "The hull is built from a list of measured and predicted phases of these elements, in the same method. Most of those were relaxed by a learned potential and then loosely by DFT, which in a few left the potential's cell as it was.", "In our tests the cohesive energies of 22 transition metals missed by 0.4 eV per atom on average, and a compound carries its elements' errors in proportion.", "The states at the Fermi level are averaged over about 0.1 eV.", "A label such as La1 counts that element's sites, in the structure's order.", "The formation energy is relative to double hcp La, fcc Rh and fcc Ir."], "values": {"formation_energy_eV_per_atom": -0.764, "energy_above_hull_meV_per_atom": 41, "cohesive_energy_eV_per_atom": 5.87, "band_gap_eV": 0.0, "states_at_fermi_level_per_eV_per_atom": 0.32, "unenhanced_sommerfeld_coefficient_mJ_per_K2_per_mol_of_atoms": 0.75, "density_g_per_cm3": 10.02, "volume_Å3_per_atom": 23.74, "magnetic_order": "none", "formation_energy_with_spin_orbit_eV_per_atom": -0.745, "band_gap_with_spin_orbit_eV": 0.0, "states_at_fermi_level_with_spin_orbit_per_eV_per_atom": 0.32, "dimensions_of_bonding": 3, "is_polar": false, "nearest_neighbours_Å": {"Rh–Ir": 2.86, "La–Ir": 2.94}, "neighbours": {"La1": "3 Ir (2 at 2.95 and 1 at 3.23 Å), 4 Rh (2 at 2.97, 1 at 3.07 and 1 at 3.28 Å) and 7 La at 3.80 to 3.94 Å", "La2": "4 Ir (2 at 2.94, 1 at 3.14 and 1 at 3.25 Å), 3 Rh (2 at 2.97 and 1 at 3.25 Å) and 7 La (4 at 3.80, 2 at 3.82 and 1 at 3.94 Å)", "Rh": "2 Ir at 2.86 Å and 7 La at 2.97 to 3.28 Å", "Ir": "2 Rh at 2.86 Å and 7 La at 2.94 to 3.25 Å"}, "lowest_mixture_of_other_formulas": [{"formula": "LaIr", "space_group": "P6_3/mmc", "share_of_atoms": 0.5, "formation_energy_eV_per_atom": -0.8, "structure_is_from": "Alexandria"}, {"formula": "LaRh", "space_group": "P6_3/mmc", "share_of_atoms": 0.5, "formation_energy_eV_per_atom": -0.812, "structure_is_from": "Alexandria"}], "energy_above_that_mixture_meV_per_atom": 41}, "structure": {"cell": {"a": 6.025, "b": 4.179, "c": 8.011, "beta": 109.69}, "sites": [["La", "2e", 0.2206, 0.25, 0.4265], ["La", "2e", 0.2204, 0.25, 0.934], ["Rh", "2e", 0.6794, 0.25, 0.2937], ["Ir", "2e", 0.6661, 0.25, 0.7913]], "relaxed_in": "r²SCAN", "before_relaxation": {"source": "a calculated one from the Alexandria database", "space_group": "P2_1/m", "cell": {"a": 5.97, "b": 4.264, "c": 8.006, "beta": 109.76}, "sites": [["La", "2e", 0.2201, 0.25, 0.4267], ["La", "2e", 0.22, 0.25, 0.9337], ["Rh", "2e", 0.6806, 0.25, 0.2946], ["Ir", "2e", 0.6677, 0.25, 0.7915]]}}, "notes_on_the_results": {"notes": ["Another structure of this formula, one built by analogy with a form of Pm₂RhIr, in space group Fm-3m, lies 101 meV per atom above the crystal.", "The relaxed crystal is itself among the listed phases, one from Alexandria.", "No lower state came from starting with parallel or opposed spins."]}, "run_times": {"relaxation_and_ground_state": ["The learned potential PET-MAD, first guess at the structure, which DFT may not use (8 atoms): 15 s on 4 vCPUs (Intel Xeon).", "Our DFT code, r²SCAN single point, 10 runs (8 atoms): from 9 s (168 k-points, light settings) to 37 s (180 k-points, spin-polarised, light settings) on 4 vCPUs (AMD EPYC), summing to 2.9 min.", "Our DFT code, r²SCAN single point, 5 runs: from 9 s (8 atoms, 480 k-points) to 30 s (16 atoms, 105 k-points, spin-polarised, light settings) on 16 vCPUs, summing to 93 s.", "Our DFT code, r²SCAN relaxation (8 atoms, 210 k-points, 8 steps): 18 s on 16 vCPUs (AMD EPYC).", "Our DFT code, r²SCAN single point with band energies (8 atoms, 240 k-points, bands at 324 k-points): 28 s on 16 vCPUs (Intel Xeon).", "Our DFT code, r²SCAN single point with density of states (8 atoms, 96 k-points, 768-point k-mesh for the density of states): 13 s on 16 vCPUs (AMD EPYC).", "Our DFT code, r²SCAN+SOC single point with density of states (8 atoms, 96 k-points, 768-point k-mesh for the density of states): 87 s on 16 vCPUs (Intel Xeon).", "Together these used 76 vCPU-minutes."]}}